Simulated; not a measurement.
{"what": "The least recoil energy that knocks Cl off a surface, as in sputtering and in the ion step of plasma atomic layer etching", "surface": "bare Ru(0001), then modified (added Cl: 9 in the cell, or 11.9 per nm²)", "kick": "It's given to the Cl atom, along the outward normal.", "series": "Other records change the material, its ending, the modifier, its coverage, the kicked atoms or the angle.", "method": "Born–Oppenheimer molecular dynamics in plane-wave PAW DFT, with r²SCAN in VASP, a cutoff of 400 eV and no dipole correction. It has a shifted 2×2 mesh, Gaussian smearing of 0.2 eV, whose free energy it follows, and the PAW files Cl and Ru.", "search": "The kicked atoms are given one common velocity, and the rest start still, at 0 K. Velocity Verlet moves them on VASP's forces, with no thermostat and a time step that keeps each move under about 0.1 Å. As bonds stretch, the electrons are solved again from spin-polarised starts, and a lower state is taken. A trial near the threshold then goes back to about where that state became the lower. The energy that it still gains is added to the outward motion of the kicked atoms and their ligands. A trial ends once the leading atom has turned back, or has come clear, with whatever it carries, by 2.5 Å more than the covalent radii's sum and at least 4 Å, or by 0.8 Å less once it's over the whole slab and pulled by under 0.2 eV/Å. One that does neither in 1.6 ps or 700 steps, or that nears the slab's next image, counts as not leaving. One that is clear counts as leaving if it has energy to spare. That is its kinetic energy along the normal, less the binding that remains and the numerical drift of the total energy, of which a hot molecule, or one with atoms that weren't kicked, is charged only its rise's share. The binding comes from the slab and the fragment calculated apart, each neutral and as it stands. Kicks are tried until one that takes it off and one that doesn't lie within 6%. That assumes that a stronger kick never does less, which can fail where the atom runs into others or can take them with it. Where that seemed likely, a weaker kick was tried too.", "limits": "This is one site and one direction, and counts only the first flight. What leaves is taken to be neutral, and the electrons stay in their lowest state that was found. Their total spin is free to change, which a real flight may be too quick for, and would then cost more. There are no vibrations, which would spread the threshold, and no spin–orbit coupling, which would lower it for a heavy open-shell atom. It isn't the ion energy at which sputtering begins, since an ion passes on only part of its energy, and that has to be turned outwards.", "check_against_measurements": "Three thresholds in r²SCAN were checked against electron-beam damage. A threshold's largest part is the energy to free an atom, which was checked by 24 elements' cohesive energies, without zero-point or spin–orbit terms. In r²SCAN those are a mean of 0.36 eV (6%) off, and the differences between elements 0.51 eV (25%), of which 94% have the right sign. The three thresholds meet the marks that were set beforehand, but those differences miss theirs, of 20%, so a comparison between elemental solids is rough. Its bonds to other elements weren't checked.", "slab": "Ru₆₀Cl₉, over 76 Å². The slab was cut from the bulk crystal, with 5 atomic layers. The lowest 2 are held at the bulk's places. The modified layer is the lowest, in r²SCAN+rVV10 in our DFT code, of those that learned potentials proposed after 14,122 trial structures. A plasma leaves a layer that is less ordered, and often thicker. Its lattice is r²SCAN+rVV10's, from our DFT code. Its free atoms were relaxed in r²SCAN in VASP, to a largest force of 0.03 eV/Å.", "threshold_in_r²SCAN": {"eV": 2.85, "between_eV": [2.821, 2.976], "found": "where the spare energy vanishes, by interpolation", "the_Cl_leaves_just_above_it_as": "Cl", "ratio_to_the_frozen_removal_energy": 1.0}, "the_kicked_atoms": {"about": "In r²SCAN, before the kick. Bonds are judged by distance, up to 1.25 times the covalent radii's sum, but none is counted between a compound's cations, and only one for an H on a non-metal. Bader's charges scatter by about 0.1 e between like atoms.", "kicked_mass_Da": 35.5, "depth_of_the_Cl_under_the_highest_atom_Å": 0.0, "bonds_to_the_rest_Å": {"Cl–Ru": [2.33]}, "Bader_charges_e": {"the_kicked_Cl": -0.44, "mean_of_the_atoms_that_hold_it": {"Ru": 0.22}}}, "frozen_removal_energy": {"about": "The energy to take the kicked atoms far away with every atom frozen, theirs and the slab's, as single points on the r²SCAN structure. The slab and the free atoms are each neutral, and each the lowest that a few starting spins led to. The other methods start from r²SCAN's electronic states, and only rVV10 has long-range dispersion. Nothing relaxes, so it's more than a desorption energy.", "eV": {"r²SCAN": 2.85, "r²SCAN+rVV10": 3.11, "PBEsol": 3.25, "RPBE": 2.27}, "the_methods": "agree that it costs energy", "spread_eV": 0.98, "spread_%_of_r²SCAN's": 34.3, "moments_in_r²SCAN_μB": {"free Cl": 1, "the slab that is left": 0.01}}, "trials_in_r²SCAN": [{"kick_eV": 2.821, "outcome": "Cl comes clear, but would fall back", "after_fs": 119, "steps_calculated": 38, "highest_rise_Å": 2.72, "kinetic_energy_along_the_normal_eV": 0.32, "binding_that_remains_eV": 0.38, "spare_eV": -0.03, "gained_by_changes_of_spin_state_eV": 0.04, "drift_of_the_total_energy_%_of_the_kick": -0.8}, {"kick_eV": 2.976, "outcome": "Cl leaves", "after_fs": 125, "steps_calculated": 36, "highest_rise_Å": 2.99, "kinetic_energy_along_the_normal_eV": 0.42, "binding_that_remains_eV": 0.32, "spare_eV": 0.12, "gained_by_changes_of_spin_state_eV": 0.01, "drift_of_the_total_energy_%_of_the_kick": -0.6}, {"kick_eV": 4.286, "outcome": "Cl leaves", "after_fs": 81, "steps_calculated": 36, "highest_rise_Å": 3.0, "kinetic_energy_along_the_normal_eV": 1.72, "binding_that_remains_eV": 0.33, "spare_eV": 1.41, "gained_by_changes_of_spin_state_eV": 0.03, "drift_of_the_total_energy_%_of_the_kick": -0.4}], "the_slowest_flight_that_left": {"about": "In r²SCAN, after the kick of 2.976 eV. The rise, the kinetic energy and the pull are along the normal, for the centre of mass of the kicked atoms with any ligands that hung on them, less any that have broken away. Their moment is that within the PAW spheres, which hold only part of it.", "columns": ["fs", "rise_Å", "kinetic_energy_eV", "the_cell's_potential_energy_eV", "pull_back_eV_per_Å", "moment_μB"], "rows": [[14.65, 0.56, 2.34, 0.62, 1.51, 0.0], [28.03, 1.01, 1.73, 1.22, 1.27, 0.0], [47.21, 1.54, 1.13, 1.79, 0.96, 0.0], [71.15, 2.07, 0.73, 2.16, 0.52, 0.28], [97.94, 2.56, 0.53, 2.35, 0.3, 0.38]], "hardest_pull_eV_per_Å": 1.51, "at_a_rise_of_Å": 0.56, "as_Cl_comes_clear": {"angle_from_the_normal_deg": 1, "kinetic_energy_of_its_sideways_motion_eV": 0.0, "kinetic_energy_of_the_slab_eV": 0.08, "largest_move_of_an_atom_of_the_slab_Å": 0.11}}, "least_energy_of_a_particle_that_could_give_the_kick": {"about": "By the kinematics of one elastic head-on collision, from the r²SCAN threshold. They hold only for one direct hit from behind the atom, as by an electron that has crossed a thin foil, and aren't thresholds for a plasma's ions.", "an_ion_eV": {"He": 7.82, "Ne": 3.09, "Ar": 2.86, "Kr": 3.41, "Xe": 4.26}, "an_electron_keV": 44.2}, "tests_of_the_method": {"The frozen removal energy in r²SCAN on a shifted 4×4 mesh": {"eV": 2.85, "difference_eV": 0.0, "difference_%": 0.0}}, "structure": {"about": "In Å, with atoms counted from 0.", "cell": [[9.343, 0.0, 0.0], [-4.671, 8.091, 0.0], [0.0, 0.0, 24.8]], "symbols": ["Ru", "Ru", "Ru", "Ru", "Ru", "Ru", "Ru", "Ru", "Ru", "Ru", "Ru", "Ru", "Ru", "Ru", "Ru", "Ru", "Ru", "Ru", "Ru", "Ru", "Ru", "Ru", "Ru", "Ru", "Ru", "Ru", "Ru", "Ru", "Ru", "Ru", "Ru", "Ru", "Ru", "Ru", "Ru", "Ru", "Cl", "Cl", "Cl", "Ru", "Ru", "Ru", "Ru", "Ru", "Ru", "Ru", "Ru", "Ru", "Ru", "Ru", "Ru", "Cl", "Cl", "Cl", "Ru", "Ru", "Ru", "Ru", "Ru", "Ru", "Ru", "Ru", "Ru", "Ru", "Ru", "Ru", "Cl", "Cl", "Cl"], "positions": [[-1.557, 5.394, 2.0], [3.114, 0.0, 2.0], [0.779, 1.348, 2.0], [0.779, 4.045, 2.0], [0.779, 6.742, 2.0], [3.114, 2.697, 2.0], [3.114, 5.394, 2.0], [7.786, 0.0, 2.0], [5.45, 1.348, 2.0], [5.45, 4.045, 2.0], [-3.893, 6.742, 2.0], [-1.557, 2.697, 2.0], [-0.779, 4.045, 4.126], [-0.779, 6.742, 4.126], [1.557, 0.0, 4.126], [1.557, 2.697, 4.126], [1.557, 5.394, 4.126], [3.893, 1.348, 4.126], [3.893, 4.045, 4.126], [3.893, 6.742, 4.126], [6.228, 0.0, 4.126], [6.228, 2.697, 4.126], [-3.114, 5.394, 4.126], [-0.779, 1.348, 4.126], [-1.551, 5.394, 6.26], [3.111, -0.006, 6.25], [0.772, 1.338, 6.262], [0.775, 4.051, 6.26], [-0.779, 4.045, 8.419], [-0.777, 6.739, 8.423], [1.553, 0.0, 8.423], [1.556, 2.696, 8.386], [-1.567, 5.389, 10.47], [3.115, 0.001, 10.513], [0.78, 1.35, 10.476], [0.779, 4.035, 10.471], [0.0, 0.0, 12.356], [1.562, 2.705, 12.34], [3.117, 0.004, 12.837], [3.121, 2.697, 6.26], [7.782, -2.703, 6.25], [5.444, -1.359, 6.262], [5.446, 1.354, 6.26], [3.893, 1.348, 8.419], [3.895, 4.042, 8.423], [6.224, -2.698, 8.423], [6.228, -0.001, 8.386], [3.105, 2.692, 10.471], [7.786, -2.696, 10.513], [5.451, -1.347, 10.476], [5.45, 1.338, 10.47], [4.671, -2.697, 12.356], [6.233, 0.008, 12.34], [7.788, -2.692, 12.837], [7.792, 0.0, 6.26], [12.454, -5.4, 6.25], [10.115, -4.056, 6.262], [10.118, -1.343, 6.26], [8.564, -1.349, 8.419], [8.566, 1.345, 8.423], [10.896, -5.394, 8.423], [10.899, -2.698, 8.386], [7.776, -0.005, 10.47], [12.458, -5.393, 10.513], [10.122, -4.044, 10.476], [10.122, -1.359, 10.47], [9.343, -5.394, 12.356], [10.904, -2.689, 12.34], [12.459, -5.389, 12.837]], "held_atoms": [0, 1, 2, 3, 4, 5, 6, 7, 8, 9, 10, 11, 12, 13, 14, 15, 16, 17, 18, 19, 20, 21, 22, 23], "kicked_atoms": [38], "direction_of_the_kick": [0, 0, 1], "moves_of_over_0.2_Å_by_the_end_of_the_trial_at_2.976_eV": {"Cl 38": [0.01, 0.01, 2.99]}}, "run_times": ["r²SCAN relaxation in VASP (69 atoms): 1,878 s on 32 vCPUs (AMD EPYC).", "single point in VASP (r²SCAN), 7 runs (68 to 69 atoms): 256 to 1,864 s each on 32 vCPUs (AMD EPYC, Intel Xeon).", "single points of a free atom or molecule in VASP, in several spin states (r²SCAN) (1 atoms): 31 s on 16 vCPUs (AMD EPYC).", "a leg of a r²SCAN trajectory in VASP, 6 runs (69 atoms): 2,522 to 8,273 s each on 32 vCPUs (AMD EPYC, Intel Xeon).", "single points in VASP (r²SCAN, r²SCAN+rVV10, PBEsol, RPBE), 2 runs (68 to 69 atoms): 427 to 586 s each on 32 vCPUs (AMD EPYC, Intel Xeon).", "single points of a free atom or molecule in VASP, in several spin states (r²SCAN, r²SCAN+rVV10, PBEsol, RPBE) (1 atoms): 41 s on 16 vCPUs (AMD EPYC).", "r²SCAN single point in VASP, with Bader's charges by critic2 (69 atoms): 581 s on 32 vCPUs (AMD EPYC)."]}